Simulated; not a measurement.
{"formula": "Au8GaGe2", "space_group": "P2/m", "property": "electric field gradients and quadrupole couplings", "method": {"name": "r²SCAN", "program": "dft", "known_error": "These runs use's own PAW data, which differ from the ground state's."}, "notes": ["The gradients are for atoms at rest. Vzz is the tensor's principal value of largest size. A coupling is the size of eQVzz/h, for the isotope's tabulated quadrupole moment Q (Stone, IAEA, INDC(NDS)-0833, 2021). A site's number counts its element's sites in the structure's order.", "Spin–orbit coupling is left out, which can move the gradients at and beside Au. In our tests it moved some heavy elements' by next to nothing, and Bi's in Bi₂Se₃ by over half."], "caution": "Some of these results are doubtful; see the notes after them.", "structure": {"cell": {"a": 6.121, "b": 4.163, "c": 8.261, "beta": 105.61}, "sites": [["Au", "2m", 0.0887, 0, 0.6746], ["Au", "2m", 0.4336, 0, 0.1697], ["Au", "2n", 0.2183, 0.5, 0.3074], ["Au", "2n", 0.2382, 0.5, 0.9381], ["Ga", "1a", 0, 0, 0], ["Ge", "2n", 0.3337, 0.5, 0.626]], "relaxed_in": "r²SCAN", "starting_structure": "a calculated one from the Alexandria database"}, "values": {"sites": {"Au1": {"Vzz_1e21_V_per_m2": 6.81, "asymmetry": 0.11, "Vzz_axis": "towards a neighbouring Ga", "isotope": "197Au", "quadrupole_coupling_size_MHz": 90.1, "highest_NQR_line_MHz": 45.1}, "Au2": {"Vzz_1e21_V_per_m2": 5.9, "asymmetry": 0.05, "Vzz_axis": "at 88° to its shortest bond (to Ga)", "isotope": "197Au", "quadrupole_coupling_size_MHz": 78.0, "highest_NQR_line_MHz": 39.0}, "Au3": {"Vzz_1e21_V_per_m2": -2.38, "asymmetry": 0.55, "Vzz_axis": "at 71° to its shortest bond (to Ge)", "isotope": "197Au", "quadrupole_coupling_size_MHz": 31.5, "highest_NQR_line_MHz": 16.5}, "Au4": {"Vzz_1e21_V_per_m2": 9.74, "asymmetry": 0.25, "Vzz_axis": "at 51° to its shortest bond (to Ga)", "isotope": "197Au", "quadrupole_coupling_size_MHz": 129, "highest_NQR_line_MHz": 65.1}, "Ga": {"Vzz_1e21_V_per_m2": 5.88, "asymmetry": 0.76, "isotope": "69Ga", "quadrupole_coupling_size_MHz": 24.3, "highest_NQR_line_MHz": 13.3}, "Ge": {"Vzz_1e21_V_per_m2": -2.83, "asymmetry": 0.71, "isotope": "73Ge", "quadrupole_coupling_size_MHz": 13.4, "highest_NQR_line_MHz": 2.14}}}, "ground_state": {"method": "r²SCAN", "program": "dft", "energy_above_hull_meV_per_atom": 68, "magnetic_order": "none"}, "notes_on_the_results": {"notes": ["At Au2, a coarser mesh of k-points changes the gradient by 6%.", "At Au3, a coarser mesh of k-points changes the gradient by 6%.", "By Löwdin's projections in the DFT code, Au1's d orbitals hold 9.66 electrons, and dxy + dx²−y² − (dxz + dyz)/2 − dz² is 0.00, with z along the axis of Vzz; Au2's d orbitals hold 9.70 electrons, and dxy + dx²−y² − (dxz + dyz)/2 − dz² is −0.07, with z along the axis of Vzz; Au4's d orbitals hold 9.69 electrons, and dxy + dx²−y² − (dxz + dyz)/2 − dz² is 0.00, with z along the axis of Vzz. These counts move charge from anions to cations, so they compare only between sites with like neighbours, and to about 0.03 electron. A positive imbalance makes Vzz more positive, but uneven p orbitals, which aren't counted, often outweigh it.", "The gradient at Au1, Au2, Au3 and Au4 is less sure than the known error says. Those of linear gold(I) were 11 to 38% too small, and those of square-planar gold(III) up to 1.9 mm/s off, most of all where the measured one is near zero.", "At Ga and Ge, a coarser mesh of k-points may change the gradient by up to a quarter, or by 0.04 × 10²¹ V/m² where it is small."]}, "run_times": {"this_property": ["r²SCAN single point with electric field gradients (11 atoms, 880 k-points): 60 s on 16 vCPUs (Intel Xeon).", "r²SCAN single point with electric field gradients on a coarser k-mesh as a check (11 atoms, 420 k-points): 1.8 min on 4 vCPUs (Intel Xeon).", "r²SCAN single point (11 atoms, 420 k-points): 21 s on 16 vCPUs (AMD EPYC).", "Together these used 29 vCPU-minutes."]}}